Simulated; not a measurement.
{"formula": "U3Co2Si7", "space_group": "Cmmm", "property": "relaxed structure and formation energy", "method": {"name": "r²SCAN", "program": "dft", "known_error": "On compounds of Pa to Cm in our tests, with or without rVV10, it missed over 50 measured formation enthalpies by 0.07 to 0.08 eV per atom and 147 volumes by 2.2% on average."}, "notes": ["A learned potential took the relaxation's first steps, and DFT finished it. No distortion of lower symmetry was looked for, except any that an order of spins or orbitals brings, so the crystal may be unstable against one.", "The values with spin–orbit coupling rest on a further run, with no atom moved and the spins started along c. All the others leave it out. With Pa to Cm we haven't tested the coupling's effect on the formation energy, which can differ much between functionals.", "The hull is built from a list of measured and predicted phases of these elements, in the same method. Most of those were relaxed by a learned potential and then loosely by DFT, which in a few left the potential's cell as it was.", "In our tests the cohesive energies of 22 transition metals missed by 0.4 eV per atom on average, and a compound carries its elements' errors in proportion.", "In our tests the cohesive energies of Th to Cm missed by up to 1 eV per atom.", "The states at the Fermi level are averaged over about 0.1 eV.", "A label such as U1 counts that element's sites, in the structure's order.", "Our list of phases has no other structure of this formula, so none was compared.", "r²SCAN puts the magnetic metals Cr, Fe and Co too low in energy beside many of their compounds, so one that has been made can seem unstable, most of all where that element is among its competing phases. In our tests, the formation energies of CoSb, Co₂P, Zr₂Co, HfCo₂, FeGe, FeSi and Cr₃Si lay about 0.1 to 0.2 eV per atom above measured ones, but those of Pt's alloys with Cr or Fe (CrPt₃, FePt, FePt₃ and Fe₃Pt) lay about as far below.", "A partly filled 5f shell has several states in r²SCAN, and a calculation can end in one that is up to 0.1 eV per atom above the lowest, with another gap and another ranking of the magnetic orders. In our tests, r²SCAN's volumes for metals with moments on uranium ran from 4% too small to 7% too large.", "The moments on uranium are the spins alone, without the orbital moment, which opposes the spin and is usually as large or larger. The real moments on uranium, and their order, may be quite different, and in many such metals they vanish.", "Uranium has no stable isotope, so this crystal is radioactive.", "DFT can miss strong correlation in the 5f bands of uranium, so the real states at the Fermi level may be quite different.", "r²SCAN can give a metal moments that are too large, or that the real one lacks, and can choose the wrong order."], "caution": "Some of these results are doubtful; see the notes after them.", "values": {"formation_energy_eV_per_atom": -0.508, "energy_above_hull_meV_per_atom": 0, "cohesive_energy_eV_per_atom": 5.38, "band_gap_eV": 0.0, "states_at_fermi_level_per_eV_per_atom": 0.52, "unenhanced_sommerfeld_coefficient_mJ_per_K2_per_mol_of_atoms": 1.21, "density_g_per_cm3": 8.69, "volume_Å3_per_atom": 16.37, "magnetic_order": "antiferromagnetic", "kind_of_order_is_decided_in_this_method": true, "net_moment_μB_per_formula_unit": 0.0, "formation_energy_with_spin_orbit_eV_per_atom": -0.524, "band_gap_with_spin_orbit_eV": 0.0, "states_at_fermi_level_with_spin_orbit_per_eV_per_atom": 0.57, "dimensions_of_bonding": 3, "is_polar": false, "nearest_neighbours_Å": {"Co–Si": 2.24, "U–Si": 2.82}, "neighbours": {"U1": "12 Si (4 at 2.82, 4 at 2.92 and 4 at 2.95 Å) and 2 Co at 3.18 Å", "U2": "10 Si at 2.97 to 3.13 Å and 4 Co at 3.13 Å", "Co": "5 Si (2 at 2.24, 2 at 2.26 and 1 at 2.28 Å) and 5 U (4 at 3.13 and 1 at 3.18 Å)", "Si1": "4 U at 2.82 Å and 8 Si at 2.93 Å [cuboctahedron]", "Si2": "1 Co at 2.28 Å, 2 Si at 2.44 Å and 6 U (4 at 2.97 and 2 at 3.09 Å)", "Si3 and Si4": "2 Co at 2.24 to 2.26 Å (124 to 126° apart), 6 Si at 2.82 to 2.93 Å and 4 U at 2.92 to 3.13 Å"}, "shortest_distances_of_other_pairs_Å": {"U–U": 3.83, "Co–Co": 3.96}, "lowest_mixture_of_other_formulas": [{"formula": "UCoSi3", "space_group": "I4mm", "share_of_atoms": 0.417, "formation_energy_eV_per_atom": -0.497, "structure_is_by_analogy": true}, {"formula": "UCoSi2", "space_group": "Cmcm", "share_of_atoms": 0.333, "formation_energy_eV_per_atom": -0.577, "structure_is_by_analogy": true}, {"formula": "USi2", "space_group": "P6/mmm", "share_of_atoms": 0.25, "formation_energy_eV_per_atom": -0.427, "structure_is_from": "the Materials Project"}], "energy_above_that_mixture_meV_per_atom": -2}, "structure": {"cell": {"a": 3.961, "b": 24.695, "c": 4.017}, "sites": [["U", "2a", 0, 0, 0], ["U", "4j", 0, 0.3163, 0.5], ["Co", "4i", 0, 0.1289, 0], ["Si", "2c", 0.5, 0, 0.5], ["Si", "4i", 0, 0.2213, 0], ["Si", "4i", 0, 0.4134, 0], ["Si", "4j", 0, 0.0872, 0.5]], "relaxed_in": "r²SCAN", "before_relaxation": {"source": "a calculated one from the Materials Project", "space_group": "Cmmm", "cell": {"a": 3.975, "b": 24.382, "c": 4.027}, "sites": [["U", "2a", 0, 0, 0], ["U", "4j", 0, 0.3141, 0.5], ["Co", "4i", 0, 0.1287, 0], ["Si", "2c", 0.5, 0, 0.5], ["Si", "4i", 0, 0.2222, 0], ["Si", "4i", 0, 0.4131, 0], ["Si", "4j", 0, 0.0875, 0.5]]}}, "notes_on_the_results": {"notes": ["The formation energy is relative to α-U, ferromagnetic fcc Co (lower in r²SCAN than its usual form) and diamond Si.", "The relaxed crystal is itself among the listed phases, one from the Materials Project, and the Materials Project or the COD lists a sample in its space group.", "In its magnetic order, a distortion strains the crystal by up to 0.4% and shifts atoms by up to 0.08 Å, which is averaged out in the structure that is given."]}, "run_times": {"relaxation_and_ground_state": ["r²SCAN single point, 2 runs (12 atoms): 43 s (240 k-points, light settings) and 3.4 min (60 k-points, spin-polarised) on 4 vCPUs (AMD EPYC).", "r²SCAN single point, 12 runs (spin-polarised): from 29 s (12 atoms, 240 k-points, light settings) to 3.2 min (24 atoms, 120 k-points, light settings) on 16 vCPUs (AMD EPYC), summing to 18 min.", "r²SCAN relaxation, 2 runs (spin-polarised): 2.3 min (12 atoms, 200 k-points, 6 steps) and 14 min (24 atoms, 120 k-points, 10 steps) on 16 vCPUs (AMD EPYC).", "r²SCAN relaxation (24 atoms, 100 k-points, spin-polarised, 8 steps): 27 min on 32 vCPUs (AMD EPYC).", "r²SCAN relaxation, with its SCF unconverged (24 atoms, 100 k-points, spin-polarised): 4.2 min on 16 vCPUs (AMD EPYC).", "r²SCAN single point with band energies (24 atoms, 270 k-points, bands at 180 k-points, spin-polarised): 3.5 min on 32 vCPUs (AMD EPYC).", "r²SCAN single point with density of states (24 atoms, 64 k-points, 512-point k-mesh for the density of states, spin-polarised): 2.1 min on 16 vCPUs (AMD EPYC).", "r²SCAN+SOC single point with density of states (24 atoms, 64 k-points, 512-point k-mesh for the density of states): 24 min on 16 vCPUs (AMD EPYC).", "Together these used 34 vCPU-hours."]}}